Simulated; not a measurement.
{"material": "amorphous Ba₀.₈Y₀.₂O₁.₁ on GaN", "family": "amorphous insulators on GaN and silicon carbide", "design": {"channel": "GaN", "host": "Ba", "guest": "Y", "share": 0.2, "nitrogen": 0}, "what": "one periodic stack of amorphous Ba₀.₈Y₀.₂O₁.₁ and GaN(0001), with two interfaces", "formula": "Ba40Ga120Y10H18N120O64", "method": "Quenched from the melt with the learned potential PET-MAD, and partly relaxed in r²SCAN with the channel's inner planes held. The barriers use this stack's line-up, HSE06 edges for the channel, and dielectric-dependent PBE0 edges for the vibrating glass. The channel is two mirrored halves, whose backs are capped with hydrogen and face each other across a gap.", "check_against_measurements": {"summary": "Barriers for holes were compared with 18 photoemission values from three groups, mostly of simple oxides on GaN. A change of insulator within one group's values was 0.63 eV off, against 1.03 eV for predicting no change, but among the metal oxides alone it was hardly better than predicting no change. Barriers for electrons failed the same check (1.6 eV off, no better than no change), and oxynitrides, the interface's own dipole and the other properties are unchecked.", "properties": {"barrier for holes": {"bar": "missed, with an error in a change of 0.63 eV, where 0.5 was allowed and predicting no change gives 1.03", "least_change_taken_as_resolved": "0.65 eV"}}, "failed": {"barrier for electrons": "an error in a change of 1.63 eV, against a bar of 0.50 and 1.60 for predicting no change"}}, "known_limit": "Against 12 measured cases on GaN and SiC, ten of this method's conduction edges were within about 0.8 eV, as often high as low. MgO's was about 3 eV too low, and that of an oxide of Al and Ti 1.5 eV too high. So a change in the barrier for electrons between insulators was no better than predicting none.", "caveats": ["By our own rule, a cell is partly crystallised if its cations' strongest Bragg peak is over half a perfect crystal's. Glassy ones have 0.15 to 0.4 of it, and some lie between.", "The hybrid's gaps of these glasses can miss those of real films by about 2 eV either way. Silica's is 9.9 eV against a measured 8.9 (Afanas'ev and Stesmans, 2000), and MgO's barriers on GaN are 2.3 eV for holes and 0.1 for electrons, against a measured 1.2 and 2.8 (Supardan and colleagues, 2019)."], "quench_ps": 13.8, "partly_crystallised": false, "strongest_bragg_peak_of_the_cations": 0.253, "barriers_ev": {"electrons": 1.13, "holes": -0.188}, "r2scan_gap_at_one_k_point_ev": 1.568, "largest_force_left_ev_angstrom": 0.387, "structure_from_learned_potential": {"lattice_angstrom": [[9.567, 5.524, 0.0], [-9.567, 5.524, 0.0], [0.0, 0.0, 55.666]], "sites_fractional": [["Ga", 0.9981, 0.5104, 0.5069], ["Ga", 0.1679, 0.8492, 0.4996], ["Ga", 0.0188, 0.9982, 0.5015], ["Ga", 0.1735, 0.332, 0.5057], ["Ga", 0.3341, 0.6649, 0.5067], ["Ga", 0.3151, 0.1484, 0.4999], ["Ga", 0.5032, 0.4963, 0.5063], ["Ga", 0.6702, 0.8351, 0.4975], ["Ga", 0.5006, 0.0016, 0.5055], ["Ga", 0.6622, 0.3248, 0.5059], ["Ga", 0.8345, 0.6781, 0.5041], ["Ga", 0.8439, 0.1717, 0.5068], ["N", 0.1694, 0.675, 0.4943], ["N", 0.3428, 0.0001, 0.4896], ["N", 0.1641, 0.1713, 0.4896], ["N", 0.3385, 0.5015, 0.4938], ["N", 0.5012, 0.8341, 0.4935], ["N", 0.4918, 0.3225, 0.494], ["N", 0.6635, 0.6646, 0.4919], ["N", 0.844, 0.001, 0.4939], ["N", 0.6725, 0.164, 0.4937], ["N", 0.8264, 0.5012, 0.4941], ["N", 0.9958, 0.8279, 0.4891], ["N", 0.0069, 0.3435, 0.4948], ["Ga", 0.1666, 0.6661, 0.4581], ["Ga", 0.3354, 0.0003, 0.4555], ["Ga", 0.1665, 0.1685, 0.4556], ["Ga", 0.3342, 0.4999, 0.4585], ["Ga", 0.4973, 0.8332, 0.4573], ["Ga", 0.5001, 0.3328, 0.458], ["Ga", 0.666, 0.6641, 0.4567], ["Ga", 0.8366, 0.003, 0.4571], ["Ga", 0.6676, 0.1665, 0.4584], ["Ga", 0.8327, 0.4997, 0.4585], ["Ga", 0.9985, 0.832, 0.4553], ["Ga", 0.0016, 0.3354, 0.4588], ["N", 0.0, 0.5, 0.4459], ["N", 0.1667, 0.8333, 0.4459], ["N", 0.0, 0.0, 0.4459], ["N", 0.1667, 0.3333, 0.4459], ["N", 0.3333, 0.6667, 0.4459], ["N", 0.3333, 0.1667, 0.4459], ["N", 0.5, 0.5, 0.4459], ["N", 0.6667, 0.8333, 0.4459], ["N", 0.5, 0.0, 0.4459], ["N", 0.6667, 0.3333, 0.4459], ["N", 0.8333, 0.6667, 0.4459], ["N", 0.8333, 0.1667, 0.4459], ["Ga", 0.0, 0.5, 0.4107], ["Ga", 0.1667, 0.8333, 0.4107], ["Ga", 0.0, 0.0, 0.4107], ["Ga", 0.1667, 0.3333, 0.4107], ["Ga", 0.3333, 0.6667, 0.4107], ["Ga", 0.3333, 0.1667, 0.4107], ["Ga", 0.5, 0.5, 0.4107], ["Ga", 0.6667, 0.8333, 0.4107], ["Ga", 0.5, 0.0, 0.4107], ["Ga", 0.6667, 0.3333, 0.4107], ["Ga", 0.8333, 0.6667, 0.4107], ["Ga", 0.8333, 0.1667, 0.4107], ["N", 0.1667, 0.6667, 0.3992], ["N", 0.3333, 1.0, 0.3992], ["N", 0.1667, 0.1667, 0.3992], ["N", 0.3333, 0.5, 0.3992], ["N", 0.5, 0.8333, 0.3992], ["N", 0.5, 0.3333, 0.3992], ["N", 0.6667, 0.6667, 0.3992], ["N", 0.8333, 1.0, 0.3992], ["N", 0.6667, 0.1667, 0.3992], ["N", 0.8333, 0.5, 0.3992], ["N", 0.0, 0.8333, 0.3992], ["N", 1.0, 0.3333, 0.3992], ["Ga", 0.1667, 0.6667, 0.3641], ["Ga", 0.3333, 1.0, 0.3641], ["Ga", 0.1667, 0.1667, 0.3641], ["Ga", 0.3333, 0.5, 0.3641], ["Ga", 0.5, 0.8333, 0.3641], ["Ga", 0.5, 0.3333, 0.3641], ["Ga", 0.6667, 0.6667, 0.3641], ["Ga", 0.8333, 1.0, 0.3641], ["Ga", 0.6667, 0.1667, 0.3641], ["Ga", 0.8333, 0.5, 0.3641], ["Ga", 0.0, 0.8333, 0.3641], ["Ga", 1.0, 0.3333, 0.3641], ["N", 0.0, 0.5, 0.3526], ["N", 0.1667, 0.8333, 0.3526], ["N", 0.0, 0.0, 0.3526], ["N", 0.1667, 0.3333, 0.3526], ["N", 0.3333, 0.6667, 0.3526], ["N", 0.3333, 0.1667, 0.3526], ["N", 0.5, 0.5, 0.3526], ["N", 0.6667, 0.8333, 0.3526], ["N", 0.5, 0.0, 0.3526], ["N", 0.6667, 0.3333, 0.3526], ["N", 0.8333, 0.6667, 0.3526], ["N", 0.8333, 0.1667, 0.3526], ["Ga", 0.0, 0.5, 0.3174], ["Ga", 0.1667, 0.8333, 0.3174], ["Ga", 0.0, 0.0, 0.3174], ["Ga", 0.1667, 0.3333, 0.3174], ["Ga", 0.3333, 0.6667, 0.3174], ["Ga", 0.3333, 0.1667, 0.3174], ["Ga", 0.5, 0.5, 0.3174], ["Ga", 0.6667, 0.8333, 0.3174], ["Ga", 0.5, 0.0, 0.3174], ["Ga", 0.6667, 0.3333, 0.3174], ["Ga", 0.8333, 0.6667, 0.3174], ["Ga", 0.8333, 0.1667, 0.3174], ["N", 0.1667, 0.6667, 0.3059], ["N", 0.3333, 1.0, 0.3059], ["N", 0.1667, 0.1667, 0.3059], ["N", 0.3333, 0.5, 0.3059], ["N", 0.5, 0.8333, 0.3059], ["N", 0.5, 0.3333, 0.3059], ["N", 0.6667, 0.6667, 0.3059], ["N", 0.8333, 1.0, 0.3059], ["N", 0.6667, 0.1667, 0.3059], ["N", 0.8333, 0.5, 0.3059], ["N", 0.0, 0.8333, 0.3059], ["N", 1.0, 0.3333, 0.3059], ["H", 0.3333, 1.0, 0.2876], ["H", 0.1667, 0.1667, 0.2876], ["H", 0.3333, 0.5, 0.2876], ["H", 0.5, 0.8333, 0.2876], ["H", 0.6667, 0.6667, 0.2876], ["H", 0.6667, 0.1667, 0.2876], ["H", 0.8333, 0.5, 0.2876], ["H", 0.0, 0.8333, 0.2876], ["H", 1.0, 0.3333, 0.2876], ["Ga", 0.0023, 0.5024, 0.9971], ["Ga", 0.1871, 0.8394, 0.0003], ["Ga", 0.0109, 0.9959, 0.999], ["Ga", 0.1592, 0.3275, 0.9979], ["Ga", 0.3346, 0.6676, 0.0075], ["Ga", 0.3324, 0.1726, 0.0102], ["Ga", 0.5006, 0.5057, 0.9976], ["Ga", 0.675, 0.8401, 0.0008], ["Ga", 0.4808, 0.9893, 0.0015], ["Ga", 0.6503, 0.3155, 0.9983], ["Ga", 0.8297, 0.6562, 0.9977], ["Ga", 0.8301, 0.1657, 0.9959], ["N", 0.1667, 0.6662, 0.0124], ["N", 0.3313, 0.0068, 0.0152], ["N", 0.1637, 0.1688, 0.013], ["N", 0.3299, 0.4966, 0.011], ["N", 0.503, 0.834, 0.0127], ["N", 0.5004, 0.3412, 0.012], ["N", 0.6683, 0.6678, 0.0109], ["N", 0.845, 0.006, 0.0104], ["N", 0.658, 0.1533, 0.0106], ["N", 0.8258, 0.487, 0.0096], ["N", 0.0052, 0.8232, 0.0099], ["N", 0.9961, 0.3329, 0.0098], ["Ga", 0.1636, 0.6656, 0.0476], ["Ga", 0.333, 0.9984, 0.0493], ["Ga", 0.1624, 0.1667, 0.0479], ["Ga", 0.3328, 0.4965, 0.0468], ["Ga", 0.5028, 0.8352, 0.0479], ["Ga", 0.5046, 0.3382, 0.0475], ["Ga", 0.6676, 0.6669, 0.046], ["Ga", 0.8358, 0.0026, 0.0458], ["Ga", 0.6672, 0.1656, 0.0459], ["Ga", 0.8328, 0.4985, 0.0452], ["Ga", 0.9998, 0.8314, 0.0457], ["Ga", 0.9986, 0.3332, 0.0452], ["N", 0.0, 0.5, 0.0582], ["N", 0.1667, 0.8333, 0.0582], ["N", 0.0, 0.0, 0.0582], ["N", 0.1667, 0.3333, 0.0582], ["N", 0.3333, 0.6667, 0.0582], ["N", 0.3333, 0.1667, 0.0582], ["N", 0.5, 0.5, 0.0582], ["N", 0.6667, 0.8333, 0.0582], ["N", 0.5, 0.0, 0.0582], ["N", 0.6667, 0.3333, 0.0582], ["N", 0.8333, 0.6667, 0.0582], ["N", 0.8333, 0.1667, 0.0582], ["Ga", 0.0, 0.5, 0.0933], ["Ga", 0.1667, 0.8333, 0.0933], ["Ga", 0.0, 0.0, 0.0933], ["Ga", 0.1667, 0.3333, 0.0933], ["Ga", 0.3333, 0.6667, 0.0933], ["Ga", 0.3333, 0.1667, 0.0933], ["Ga", 0.5, 0.5, 0.0933], ["Ga", 0.6667, 0.8333, 0.0933], ["Ga", 0.5, 0.0, 0.0933], ["Ga", 0.6667, 0.3333, 0.0933], ["Ga", 0.8333, 0.6667, 0.0933], ["Ga", 0.8333, 0.1667, 0.0933], ["N", 0.1667, 0.6667, 0.1048], ["N", 0.3333, 1.0, 0.1048], ["N", 0.1667, 0.1667, 0.1048], ["N", 0.3333, 0.5, 0.1048], ["N", 0.5, 0.8333, 0.1048], ["N", 0.5, 0.3333, 0.1048], ["N", 0.6667, 0.6667, 0.1048], ["N", 0.8333, 1.0, 0.1048], ["N", 0.6667, 0.1667, 0.1048], ["N", 0.8333, 0.5, 0.1048], ["N", 0.0, 0.8333, 0.1048], ["N", 1.0, 0.3333, 0.1048], ["Ga", 0.1667, 0.6667, 0.14], ["Ga", 0.3333, 1.0, 0.14], ["Ga", 0.1667, 0.1667, 0.14], ["Ga", 0.3333, 0.5, 0.14], ["Ga", 0.5, 0.8333, 0.14], ["Ga", 0.5, 0.3333, 0.14], ["Ga", 0.6667, 0.6667, 0.14], ["Ga", 0.8333, 1.0, 0.14], ["Ga", 0.6667, 0.1667, 0.14], ["Ga", 0.8333, 0.5, 0.14], ["Ga", 0.0, 0.8333, 0.14], ["Ga", 1.0, 0.3333, 0.14], ["N", 0.0, 0.5, 0.1515], ["N", 0.1667, 0.8333, 0.1515], ["N", 0.0, 0.0, 0.1515], ["N", 0.1667, 0.3333, 0.1515], ["N", 0.3333, 0.6667, 0.1515], ["N", 0.3333, 0.1667, 0.1515], ["N", 0.5, 0.5, 0.1515], ["N", 0.6667, 0.8333, 0.1515], ["N", 0.5, 0.0, 0.1515], ["N", 0.6667, 0.3333, 0.1515], ["N", 0.8333, 0.6667, 0.1515], ["N", 0.8333, 0.1667, 0.1515], ["Ga", 0.0, 0.5, 0.1866], ["Ga", 0.1667, 0.8333, 0.1866], ["Ga", 0.0, 0.0, 0.1866], ["Ga", 0.1667, 0.3333, 0.1866], ["Ga", 0.3333, 0.6667, 0.1866], ["Ga", 0.3333, 0.1667, 0.1866], ["Ga", 0.5, 0.5, 0.1866], ["Ga", 0.6667, 0.8333, 0.1866], ["Ga", 0.5, 0.0, 0.1866], ["Ga", 0.6667, 0.3333, 0.1866], ["Ga", 0.8333, 0.6667, 0.1866], ["Ga", 0.8333, 0.1667, 0.1866], ["N", 0.1667, 0.6667, 0.1981], ["N", 0.3333, 1.0, 0.1981], ["N", 0.1667, 0.1667, 0.1981], ["N", 0.3333, 0.5, 0.1981], ["N", 0.5, 0.8333, 0.1981], ["N", 0.5, 0.3333, 0.1981], ["N", 0.6667, 0.6667, 0.1981], ["N", 0.8333, 1.0, 0.1981], ["N", 0.6667, 0.1667, 0.1981], ["N", 0.8333, 0.5, 0.1981], ["N", 0.0, 0.8333, 0.1981], ["N", 1.0, 0.3333, 0.1981], ["H", 0.3333, 1.0, 0.2164], ["H", 0.1667, 0.1667, 0.2164], ["H", 0.3333, 0.5, 0.2164], ["H", 0.5, 0.8333, 0.2164], ["H", 0.6667, 0.6667, 0.2164], ["H", 0.6667, 0.1667, 0.2164], ["H", 0.8333, 0.5, 0.2164], ["H", 0.0, 0.8333, 0.2164], ["H", 1.0, 0.3333, 0.2164], ["O", 0.1661, 0.3101, 0.9656], ["Ba", 0.3208, 0.1026, 0.7421], ["Ba", 0.9928, 0.4007, 0.6926], ["O", 0.4862, 0.5124, 0.9649], ["Ba", 0.4826, 0.9475, 0.8335], ["O", 0.8623, 0.1587, 0.5389], ["Ba", 0.8077, 0.6598, 0.8869], ["O", 0.7971, 0.5447, 0.7914], ["O", 0.8029, 0.5535, 0.5893], ["O", 0.2443, 0.909, 0.7095], ["O", 0.6301, 0.7867, 0.8142], ["O", 0.0785, 0.8711, 0.7588], ["O", 0.7054, 0.1392, 0.847], ["Ba", 0.6164, 0.38, 0.7096], ["Ba", 0.65, 0.0679, 0.7464], ["O", 0.3124, 0.6804, 0.6582], ["O", 0.3307, 0.6588, 0.5394], ["O", 0.443, 0.1866, 0.8542], ["Ba", 0.5566, 0.33, 0.7981], ["O", 0.9494, 0.8539, 0.6928], ["O", 0.0855, 0.188, 0.8511], ["Ba", 0.3709, 0.4838, 0.6828], ["O", 0.5768, 0.0904, 0.6238], ["Ba", 0.2448, 0.9507, 0.8838], ["O", 0.4001, 0.6122, 0.7229], ["O", 0.9882, 0.5444, 0.5394], ["O", 0.2717, 0.8067, 0.6008], ["O", 0.361, 0.0254, 0.8], ["Y", 0.3209, 0.7581, 0.7243], ["Ba", 0.1587, 0.7787, 0.668], ["O", 0.3936, 0.8473, 0.8756], ["O", 0.113, 0.6163, 0.8015], ["Ba", 0.6659, 0.3865, 0.6251], ["O", 0.5344, 0.9156, 0.7122], ["O", 0.7017, 0.5124, 0.8428], ["O", 0.0558, 0.7222, 0.8998], ["O", 0.7949, 0.615, 0.7316], ["Ba", 0.0483, 0.7936, 0.9434], ["O", 0.7088, 0.9124, 0.5851], ["Ba", 0.2315, 0.1141, 0.8253], ["O", 0.044, 0.8378, 0.8185], ["O", 0.3281, 0.5173, 0.5979], ["Ba", 0.235, 0.2638, 0.6145], ["O", 0.5823, 0.2647, 0.7543], ["Y", 0.686, 0.3152, 0.8602], ["O", 0.1799, 0.0089, 0.585], ["Y", 0.7845, 0.5318, 0.5517], ["O", 0.0793, 0.615, 0.7173], ["O", 0.6755, 0.8697, 0.6525], ["Ba", 0.8009, 0.0682, 0.6213], ["Y", 0.0134, 0.7735, 0.723], ["Ba", 0.7905, 0.7242, 0.6584], ["Ba", 0.2845, 0.3075, 0.8819], ["Ba", 0.1544, 0.433, 0.8274], ["O", 0.3431, 0.2569, 0.707], ["Ba", 0.0189, 0.7597, 0.6069], ["O", 0.8462, 0.8188, 0.9237], ["Y", 0.442, 0.6937, 0.8873], ["O", 0.6606, 0.3148, 0.5391], ["Y", 0.555, 0.601, 0.836], ["O", 0.8083, 0.638, 0.9651], ["O", 0.6755, 0.8656, 0.9685], ["O", 0.5551, 0.5024, 0.538], ["Ba", 0.2759, 0.5567, 0.948], ["Y", 0.3563, 0.0325, 0.6118], ["O", 0.2307, 0.0024, 0.6427], ["O", 0.9572, 0.5837, 0.6431], ["Ba", 0.3888, 0.2377, 0.5553], ["Ba", 0.1571, 0.0975, 0.6796], ["O", 0.6927, 0.8549, 0.7559], ["Ba", 0.1151, 0.4812, 0.6294], ["Ba", 0.8394, 0.7979, 0.783], ["Ba", 0.4589, 0.6672, 0.7756], ["O", 0.0385, 0.5493, 0.9653], ["O", 0.758, 0.3937, 0.8966], ["Ba", 0.5265, 0.6671, 0.5648], ["O", 0.6427, 0.7426, 0.8692], ["O", 0.1976, 0.2925, 0.5368], ["Ba", 0.1111, 0.4186, 0.5619], ["O", 0.2585, 0.495, 0.9053], ["O", 0.2256, 0.1153, 0.9151], ["Ba", 0.46, 0.7544, 0.6198], ["O", 0.078, 0.0048, 0.9687], ["O", 0.4607, 0.995, 0.5375], ["O", 0.5973, 0.4954, 0.6661], ["O", 0.3513, 0.8192, 0.761], ["Ba", 0.7982, 0.3987, 0.9444], ["O", 0.5813, 0.2541, 0.9678], ["O", 0.7885, 0.2751, 0.7147], ["Ba", 0.2283, 0.8146, 0.555], ["Ba", 0.3395, 0.2259, 0.9526], ["Ba", 0.8215, 0.9993, 0.8516], ["Ba", 0.6658, 0.1168, 0.5651], ["Ba", 0.6697, 0.7698, 0.7164], ["O", 0.3411, 0.8861, 0.9759], ["Ba", 0.9695, 0.088, 0.9394], ["O", 0.4543, 0.2529, 0.599], ["O", 0.1687, 0.9981, 0.5233], ["Y", 0.931, 0.6044, 0.8225], ["Ba", 0.9618, 0.0179, 0.562], ["Y", 0.1976, 0.8278, 0.7863], ["Y", 0.6649, 0.7054, 0.9463], ["Ba", 0.5364, 0.9659, 0.6707], ["O", 0.3591, 0.5417, 0.8553], ["O", 0.1289, 0.3112, 0.6587], ["O", 0.4143, 0.4498, 0.8058], ["O", 0.8138, 0.1738, 0.9631], ["Ba", 0.0366, 0.4978, 0.8887], ["O", 0.5156, 0.7493, 0.9256], ["O", 0.0141, 0.231, 0.5957], ["Ba", 0.8642, 0.463, 0.7551], ["O", 0.9386, 0.4588, 0.8478], ["O", 0.8548, 0.7389, 0.5357], ["Ba", 0.5657, 0.9799, 0.9455]]}, "structure_after_r2scan": {"lattice_angstrom": [[9.567, 5.524, 0.0], [-9.567, 5.524, 0.0], [0.0, 0.0, 55.666]], "sites_fractional": [["Ga", 0.996, 0.5096, 0.5069], ["Ga", 0.1679, 0.8496, 0.5004], ["Ga", 0.0186, 0.9979, 0.5019], ["Ga", 0.1719, 0.331, 0.5056], ["Ga", 0.3319, 0.6644, 0.507], ["Ga", 0.3157, 0.1486, 0.5002], ["Ga", 0.5027, 0.4974, 0.507], ["Ga", 0.6703, 0.8346, 0.4982], ["Ga", 0.4984, 0.9999, 0.5061], ["Ga", 0.6611, 0.3243, 0.506], ["Ga", 0.835, 0.6781, 0.5042], ["Ga", 0.8412, 0.1704, 0.5068], ["N", 0.1677, 0.6747, 0.4943], ["N", 0.3424, 0.9999, 0.4897], ["N", 0.1643, 0.1705, 0.4896], ["N", 0.3375, 0.5014, 0.4939], ["N", 0.5007, 0.8333, 0.4937], ["N", 0.4916, 0.3237, 0.4941], ["N", 0.6634, 0.6644, 0.4921], ["N", 0.8438, 0.0009, 0.4939], ["N", 0.6703, 0.1629, 0.4937], ["N", 0.8253, 0.5006, 0.4939], ["N", 0.9961, 0.8284, 0.4892], ["N", 0.0053, 0.3425, 0.4948], ["Ga", 0.1664, 0.6665, 0.4584], ["Ga", 0.3354, 0.0002, 0.4558], ["Ga", 0.1665, 0.1684, 0.4558], ["Ga", 0.3342, 0.4999, 0.4587], ["Ga", 0.4974, 0.8333, 0.4577], ["Ga", 0.4998, 0.3329, 0.4583], ["Ga", 0.6659, 0.6641, 0.457], ["Ga", 0.8366, 0.0027, 0.4575], ["Ga", 0.667, 0.1662, 0.4586], ["Ga", 0.8325, 0.4997, 0.4586], ["Ga", 0.9988, 0.8321, 0.4555], ["Ga", 0.0014, 0.3354, 0.459], ["N", 0.0, 0.5, 0.4459], ["N", 0.1667, 0.8333, 0.4459], ["N", 0.0, 0.0, 0.4459], ["N", 0.1667, 0.3333, 0.4459], ["N", 0.3333, 0.6667, 0.4459], ["N", 0.3333, 0.1667, 0.4459], ["N", 0.5, 0.5, 0.4459], ["N", 0.6667, 0.8333, 0.4459], ["N", 0.5, 0.0, 0.4459], ["N", 0.6667, 0.3333, 0.4459], ["N", 0.8333, 0.6667, 0.4459], ["N", 0.8333, 0.1667, 0.4459], ["Ga", 0.0, 0.5, 0.4107], ["Ga", 0.1667, 0.8333, 0.4107], ["Ga", 0.0, 0.0, 0.4107], ["Ga", 0.1667, 0.3333, 0.4107], ["Ga", 0.3333, 0.6667, 0.4107], ["Ga", 0.3333, 0.1667, 0.4107], ["Ga", 0.5, 0.5, 0.4107], ["Ga", 0.6667, 0.8333, 0.4107], ["Ga", 0.5, 0.0, 0.4107], ["Ga", 0.6667, 0.3333, 0.4107], ["Ga", 0.8333, 0.6667, 0.4107], ["Ga", 0.8333, 0.1667, 0.4107], ["N", 0.1667, 0.6667, 0.3992], ["N", 0.3333, 1.0, 0.3992], ["N", 0.1667, 0.1667, 0.3992], ["N", 0.3333, 0.5, 0.3992], ["N", 0.5, 0.8333, 0.3992], ["N", 0.5, 0.3333, 0.3992], ["N", 0.6667, 0.6667, 0.3992], ["N", 0.8333, 1.0, 0.3992], ["N", 0.6667, 0.1667, 0.3992], ["N", 0.8333, 0.5, 0.3992], ["N", 0.0, 0.8333, 0.3992], ["N", 1.0, 0.3333, 0.3992], ["Ga", 0.1667, 0.6667, 0.3641], ["Ga", 0.3333, 1.0, 0.3641], ["Ga", 0.1667, 0.1667, 0.3641], ["Ga", 0.3333, 0.5, 0.3641], ["Ga", 0.5, 0.8333, 0.3641], ["Ga", 0.5, 0.3333, 0.3641], ["Ga", 0.6667, 0.6667, 0.3641], ["Ga", 0.8333, 1.0, 0.3641], ["Ga", 0.6667, 0.1667, 0.3641], ["Ga", 0.8333, 0.5, 0.3641], ["Ga", 0.0, 0.8333, 0.3641], ["Ga", 1.0, 0.3333, 0.3641], ["N", 0.0, 0.5, 0.3526], ["N", 0.1667, 0.8333, 0.3526], ["N", 0.0, 0.0, 0.3526], ["N", 0.1667, 0.3333, 0.3526], ["N", 0.3333, 0.6667, 0.3526], ["N", 0.3333, 0.1667, 0.3526], ["N", 0.5, 0.5, 0.3526], ["N", 0.6667, 0.8333, 0.3526], ["N", 0.5, 0.0, 0.3526], ["N", 0.6667, 0.3333, 0.3526], ["N", 0.8333, 0.6667, 0.3526], ["N", 0.8333, 0.1667, 0.3526], ["Ga", 0.0, 0.5, 0.3174], ["Ga", 0.1667, 0.8333, 0.3174], ["Ga", 0.0, 0.0, 0.3174], ["Ga", 0.1667, 0.3333, 0.3174], ["Ga", 0.3333, 0.6667, 0.3174], ["Ga", 0.3333, 0.1667, 0.3174], ["Ga", 0.5, 0.5, 0.3174], ["Ga", 0.6667, 0.8333, 0.3174], ["Ga", 0.5, 0.0, 0.3174], ["Ga", 0.6667, 0.3333, 0.3174], ["Ga", 0.8333, 0.6667, 0.3174], ["Ga", 0.8333, 0.1667, 0.3174], ["N", 0.1667, 0.6667, 0.3059], ["N", 0.3333, 1.0, 0.3059], ["N", 0.1667, 0.1667, 0.3059], ["N", 0.3333, 0.5, 0.3059], ["N", 0.5, 0.8333, 0.3059], ["N", 0.5, 0.3333, 0.3059], ["N", 0.6667, 0.6667, 0.3059], ["N", 0.8333, 1.0, 0.3059], ["N", 0.6667, 0.1667, 0.3059], ["N", 0.8333, 0.5, 0.3059], ["N", 0.0, 0.8333, 0.3059], ["N", 1.0, 0.3333, 0.3059], ["H", 0.3333, 1.0, 0.2876], ["H", 0.1667, 0.1667, 0.2876], ["H", 0.3333, 0.5, 0.2876], ["H", 0.5, 0.8333, 0.2876], ["H", 0.6667, 0.6667, 0.2876], ["H", 0.6667, 0.1667, 0.2876], ["H", 0.8333, 0.5, 0.2876], ["H", 0.0, 0.8333, 0.2876], ["H", 1.0, 0.3333, 0.2876], ["Ga", 0.0018, 0.5023, 0.9973], ["Ga", 0.1871, 0.8391, 0.9999], ["Ga", 0.0113, 0.9959, 0.9987], ["Ga", 0.1589, 0.3279, 0.9981], ["Ga", 0.335, 0.6687, 0.0066], ["Ga", 0.3325, 0.1715, 0.0093], ["Ga", 0.5006, 0.5057, 0.998], ["Ga", 0.6748, 0.8398, 0.0006], ["Ga", 0.4822, 0.9895, 0.0006], ["Ga", 0.6517, 0.3171, 0.998], ["Ga", 0.8297, 0.6559, 0.998], ["Ga", 0.8301, 0.1652, 0.9955], ["N", 0.1669, 0.6665, 0.0124], ["N", 0.3323, 0.0062, 0.0147], ["N", 0.1642, 0.1684, 0.0129], ["N", 0.3299, 0.4975, 0.0111], ["N", 0.5036, 0.8345, 0.0125], ["N", 0.5003, 0.3403, 0.012], ["N", 0.6686, 0.668, 0.0111], ["N", 0.8453, 0.0057, 0.0103], ["N", 0.6585, 0.1539, 0.0104], ["N", 0.8262, 0.4872, 0.0099], ["N", 0.0052, 0.8235, 0.01], ["N", 0.9955, 0.3326, 0.0099], ["Ga", 0.1639, 0.6657, 0.0473], ["Ga", 0.3331, 0.9985, 0.0488], ["Ga", 0.1628, 0.1667, 0.0476], ["Ga", 0.3327, 0.4972, 0.0466], ["Ga", 0.5026, 0.8351, 0.0476], ["Ga", 0.5042, 0.3379, 0.0472], ["Ga", 0.6676, 0.667, 0.046], ["Ga", 0.836, 0.0027, 0.0455], ["Ga", 0.667, 0.1654, 0.0455], ["Ga", 0.8327, 0.4982, 0.0452], ["Ga", 0.9999, 0.8313, 0.0455], ["Ga", 0.9983, 0.333, 0.0451], ["N", 0.0, 0.5, 0.0582], ["N", 0.1667, 0.8333, 0.0582], ["N", 0.0, 0.0, 0.0582], ["N", 0.1667, 0.3333, 0.0582], ["N", 0.3333, 0.6667, 0.0582], ["N", 0.3333, 0.1667, 0.0582], ["N", 0.5, 0.5, 0.0582], ["N", 0.6667, 0.8333, 0.0582], ["N", 0.5, 0.0, 0.0582], ["N", 0.6667, 0.3333, 0.0582], ["N", 0.8333, 0.6667, 0.0582], ["N", 0.8333, 0.1667, 0.0582], ["Ga", 0.0, 0.5, 0.0933], ["Ga", 0.1667, 0.8333, 0.0933], ["Ga", 0.0, 0.0, 0.0933], ["Ga", 0.1667, 0.3333, 0.0933], ["Ga", 0.3333, 0.6667, 0.0933], ["Ga", 0.3333, 0.1667, 0.0933], ["Ga", 0.5, 0.5, 0.0933], ["Ga", 0.6667, 0.8333, 0.0933], ["Ga", 0.5, 0.0, 0.0933], ["Ga", 0.6667, 0.3333, 0.0933], ["Ga", 0.8333, 0.6667, 0.0933], ["Ga", 0.8333, 0.1667, 0.0933], ["N", 0.1667, 0.6667, 0.1048], ["N", 0.3333, 1.0, 0.1048], ["N", 0.1667, 0.1667, 0.1048], ["N", 0.3333, 0.5, 0.1048], ["N", 0.5, 0.8333, 0.1048], ["N", 0.5, 0.3333, 0.1048], ["N", 0.6667, 0.6667, 0.1048], ["N", 0.8333, 1.0, 0.1048], ["N", 0.6667, 0.1667, 0.1048], ["N", 0.8333, 0.5, 0.1048], ["N", 0.0, 0.8333, 0.1048], ["N", 1.0, 0.3333, 0.1048], ["Ga", 0.1667, 0.6667, 0.14], ["Ga", 0.3333, 1.0, 0.14], ["Ga", 0.1667, 0.1667, 0.14], ["Ga", 0.3333, 0.5, 0.14], ["Ga", 0.5, 0.8333, 0.14], ["Ga", 0.5, 0.3333, 0.14], ["Ga", 0.6667, 0.6667, 0.14], ["Ga", 0.8333, 1.0, 0.14], ["Ga", 0.6667, 0.1667, 0.14], ["Ga", 0.8333, 0.5, 0.14], ["Ga", 0.0, 0.8333, 0.14], ["Ga", 1.0, 0.3333, 0.14], ["N", 0.0, 0.5, 0.1515], ["N", 0.1667, 0.8333, 0.1515], ["N", 0.0, 0.0, 0.1515], ["N", 0.1667, 0.3333, 0.1515], ["N", 0.3333, 0.6667, 0.1515], ["N", 0.3333, 0.1667, 0.1515], ["N", 0.5, 0.5, 0.1515], ["N", 0.6667, 0.8333, 0.1515], ["N", 0.5, 0.0, 0.1515], ["N", 0.6667, 0.3333, 0.1515], ["N", 0.8333, 0.6667, 0.1515], ["N", 0.8333, 0.1667, 0.1515], ["Ga", 0.0, 0.5, 0.1866], ["Ga", 0.1667, 0.8333, 0.1866], ["Ga", 0.0, 0.0, 0.1866], ["Ga", 0.1667, 0.3333, 0.1866], ["Ga", 0.3333, 0.6667, 0.1866], ["Ga", 0.3333, 0.1667, 0.1866], ["Ga", 0.5, 0.5, 0.1866], ["Ga", 0.6667, 0.8333, 0.1866], ["Ga", 0.5, 0.0, 0.1866], ["Ga", 0.6667, 0.3333, 0.1866], ["Ga", 0.8333, 0.6667, 0.1866], ["Ga", 0.8333, 0.1667, 0.1866], ["N", 0.1667, 0.6667, 0.1981], ["N", 0.3333, 1.0, 0.1981], ["N", 0.1667, 0.1667, 0.1981], ["N", 0.3333, 0.5, 0.1981], ["N", 0.5, 0.8333, 0.1981], ["N", 0.5, 0.3333, 0.1981], ["N", 0.6667, 0.6667, 0.1981], ["N", 0.8333, 1.0, 0.1981], ["N", 0.6667, 0.1667, 0.1981], ["N", 0.8333, 0.5, 0.1981], ["N", 0.0, 0.8333, 0.1981], ["N", 1.0, 0.3333, 0.1981], ["H", 0.3333, 1.0, 0.2164], ["H", 0.1667, 0.1667, 0.2164], ["H", 0.3333, 0.5, 0.2164], ["H", 0.5, 0.8333, 0.2164], ["H", 0.6667, 0.6667, 0.2164], ["H", 0.6667, 0.1667, 0.2164], ["H", 0.8333, 0.5, 0.2164], ["H", 0.0, 0.8333, 0.2164], ["H", 1.0, 0.3333, 0.2164], ["O", 0.1635, 0.3101, 0.966], ["Ba", 0.2933, 0.0995, 0.7385], ["Ba", 0.9649, 0.4221, 0.6844], ["O", 0.4839, 0.511, 0.9655], ["Ba", 0.4428, 0.9606, 0.8366], ["O", 0.8522, 0.1528, 0.5388], ["Ba", 0.8148, 0.6776, 0.885], ["O", 0.7863, 0.5236, 0.7885], ["O", 0.8016, 0.5465, 0.5896], ["O", 0.2237, 0.8993, 0.7086], ["O", 0.6346, 0.7806, 0.8124], ["O", 0.0622, 0.8686, 0.7566], ["O", 0.6796, 0.1428, 0.8414], ["Ba", 0.5823, 0.378, 0.7064], ["Ba", 0.5923, 0.0349, 0.7504], ["O", 0.2745, 0.6593, 0.6588], ["O", 0.3219, 0.6553, 0.5395], ["O", 0.3888, 0.1474, 0.8539], ["Ba", 0.5349, 0.3193, 0.7962], ["O", 0.9318, 0.8512, 0.692], ["O", 0.061, 0.1873, 0.8477], ["Ba", 0.3394, 0.4813, 0.6814], ["O", 0.5485, 0.0759, 0.6241], ["Ba", 0.2659, 0.9766, 0.8898], ["O", 0.3838, 0.6057, 0.7229], ["O", 0.9822, 0.5413, 0.5392], ["O", 0.2363, 0.7979, 0.6063], ["O", 0.3451, 0.0285, 0.797], ["Y", 0.2969, 0.7462, 0.7218], ["Ba", 0.1655, 0.8097, 0.6657], ["O", 0.4189, 0.8732, 0.8835], ["O", 0.1155, 0.6244, 0.8016], ["Ba", 0.6492, 0.3885, 0.6256], ["O", 0.5114, 0.9091, 0.7119], ["O", 0.6865, 0.5057, 0.8412], ["O", 0.0598, 0.7381, 0.8992], ["O", 0.7738, 0.6135, 0.7304], ["Ba", 0.0407, 0.786, 0.9437], ["O", 0.7056, 0.9132, 0.5868], ["Ba", 0.192, 0.0917, 0.8231], ["O", 0.0234, 0.8277, 0.8137], ["O", 0.3182, 0.538, 0.5989], ["Ba", 0.2286, 0.2868, 0.6167], ["O", 0.5575, 0.2601, 0.7513], ["Y", 0.7026, 0.3313, 0.8583], ["O", 0.1815, 0.0012, 0.5814], ["Y", 0.7772, 0.5298, 0.552], ["O", 0.0549, 0.6027, 0.7173], ["O", 0.6837, 0.8971, 0.6551], ["Ba", 0.8009, 0.0808, 0.6224], ["Y", 0.9952, 0.7666, 0.7214], ["Ba", 0.7738, 0.7233, 0.6584], ["Ba", 0.2591, 0.3068, 0.8788], ["Ba", 0.152, 0.4355, 0.8243], ["O", 0.3095, 0.25, 0.7034], ["Ba", 0.9943, 0.7755, 0.6078], ["O", 0.8444, 0.8149, 0.9241], ["Y", 0.4447, 0.6975, 0.8875], ["O", 0.6559, 0.313, 0.539], ["Y", 0.5446, 0.6006, 0.8349], ["O", 0.8063, 0.6338, 0.9656], ["O", 0.6727, 0.8604, 0.9684], ["O", 0.5506, 0.5061, 0.5388], ["Ba", 0.2718, 0.5545, 0.9473], ["Y", 0.3343, 0.0363, 0.6116], ["O", 0.1901, 0.0186, 0.6392], ["O", 0.9391, 0.6037, 0.6453], ["Ba", 0.3796, 0.2344, 0.5558], ["Ba", 0.1075, 0.1002, 0.6776], ["O", 0.6655, 0.8484, 0.7549], ["Ba", 0.1067, 0.517, 0.6257], ["Ba", 0.8157, 0.7767, 0.7787], ["Ba", 0.4361, 0.6541, 0.7732], ["O", 0.0361, 0.5477, 0.9655], ["O", 0.7701, 0.4021, 0.8952], ["Ba", 0.513, 0.6688, 0.5672], ["O", 0.6388, 0.7454, 0.8678], ["O", 0.1899, 0.2887, 0.5367], ["Ba", 0.1041, 0.4169, 0.5615], ["O", 0.251, 0.4982, 0.9049], ["O", 0.215, 0.1411, 0.9155], ["Ba", 0.459, 0.7829, 0.6253], ["O", 0.0811, 0.0034, 0.9687], ["O", 0.4554, 0.9895, 0.538], ["O", 0.5676, 0.4909, 0.6632], ["O", 0.3363, 0.8157, 0.7584], ["Ba", 0.8013, 0.3926, 0.9433], ["O", 0.5843, 0.2593, 0.9675], ["O", 0.742, 0.2595, 0.7027], ["Ba", 0.2149, 0.811, 0.5567], ["Ba", 0.3422, 0.2368, 0.9526], ["Ba", 0.7905, 0.9916, 0.844], ["Ba", 0.6604, 0.1153, 0.5657], ["Ba", 0.649, 0.7703, 0.7146], ["O", 0.343, 0.8823, 0.9754], ["Ba", 0.9737, 0.0873, 0.9381], ["O", 0.4374, 0.2589, 0.5998], ["O", 0.1689, 0.9971, 0.5234], ["Y", 0.9204, 0.5985, 0.819], ["Ba", 0.9589, 0.0225, 0.5625], ["Y", 0.1842, 0.8272, 0.7838], ["Y", 0.6636, 0.6992, 0.9466], ["Ba", 0.59, 0.044, 0.6766], ["O", 0.3476, 0.5554, 0.8546], ["O", 0.0897, 0.3111, 0.6566], ["O", 0.3971, 0.4495, 0.8059], ["O", 0.8129, 0.1709, 0.9629], ["Ba", 0.0506, 0.5228, 0.8859], ["O", 0.5156, 0.7365, 0.9258], ["O", 0.0085, 0.2231, 0.5938], ["Ba", 0.8298, 0.441, 0.7498], ["O", 0.9256, 0.4592, 0.8464], ["O", 0.8553, 0.7371, 0.5357], ["Ba", 0.5629, 0.9678, 0.943]]}, "definitions": "The barrier for holes is the channel's valence edge less the insulator's, and that for electrons is the insulator's conduction edge less the channel's. By our own rule, the glass's valence edge passes over one filled level for every 20 anions, which in oxides usually puts it 0.2 to 0.7 eV under the highest, and with nitrogen can put it further. Its conduction edge passes over up to as many empty levels that are spread over fewer than ten atoms.", "run_times": ["r²SCAN and HSE06 on the channel's crystal (4 atoms): 11 s on 16 vCPUs (Intel Xeon).", "melt, quench and vibrations of the glass with PET-MAD, 6 runs (84 atoms): 1,145 to 1,856 s each on 4 vCPUs (AMD EPYC).", "r²SCAN relaxation of the glass in the DFT code, 6 runs (84 atoms): 411 to 966 s each on 16 vCPUs (Intel Xeon).", "levels of the glass in the DFT code, once with HSE06 and twice with dielectric-dependent PBE0, 6 runs (84 atoms): 288 to 1,102 s each on 16 vCPUs (Intel Xeon).", "melt and quench of the insulator on the channel with PET-MAD, 10 runs (282 atoms): 935 to 1,796 s each on 16 vCPUs (AMD EPYC, Intel Xeon).", "r²SCAN relaxation of the stack in the DFT code, 10 runs (372 atoms): 709 to 2,861 s each on 16 vCPUs (Intel Xeon)."]}